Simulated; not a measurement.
{"title": "On InF₃(01-12), one In atom takes 2 NMe₂ in exchange for the surface's halide", "sort": "ligand exchange", "process": "A model of a step in thermal atomic layer etching. Materials and reagents are varied systematically, so this pair needn't be a known or workable etch.", "surface": "InF₃(01-12). The reacting atom is one of the top In atoms, chosen for its low coordination. It starts with 6 F as neighbours, of which no F is terminal.", "notation": "Each energy is that of its equation's right side less the left, so it's negative where energy is released. What isn't in square brackets is a gas. NMe₂ is dimethylamide.", "series": [{"series": "On fluorides and fluorinated surfaces, a metal atom takes 2 NMe₂ in exchange for the surface's halide", "what_changes": "the surface", "here": "InF₃(01-12)"}, {"series": "On InF₃(01-12), one In atom takes 2 of an anionic ligand in exchange for the surface's halide", "what_changes": "the ligand", "here": "NMe₂"}, {"series": "On InF₃(01-12), one In atom takes one NMe₂ after another", "what_changes": "their number", "here": 2}], "method": {"slab": "The slab was cut from the crystal, at r²SCAN+rVV10's lattice, as a stoichiometric and nonpolar one whose ending the learned potential PET-MAD chose. Both its sides were relaxed in r²SCAN+rVV10 before its lowest atoms were held. As it relaxed, the face rebuilt itself, so that its top octahedra share edges in pairs, and none has a terminal F. For this record DFT relaxed all but the 24 held atoms of the slab's 96 (In₂₄F₇₂), in a periodic cell of 11.46 by 11.74 Å at 61° (1.17 nm²) that is 30 Å high.", "dft": "Plane-wave PAW DFT in our DFT code, with a cutoff of 570 eV (around which the plane waves fade out), the Γ point alone, Gaussian smearing of 0.02 eV and a dipole correction. Each gas is one molecule in a box, at the same cutoff. Structures were converged on r²SCAN+rVV10's own forces, to 0.03 eV/Å unless a doubt says otherwise, by our optimiser, in which a learned potential only chooses the next point. Each energy is then a single point with a search for lower electronic states, magnetic ones included. The values in HSE06-D3(BJ), rev-vdW-DF2, RPBE and ωB97M-V are such single points on r²SCAN+rVV10's structures, and not those methods' own minima or saddles. RPBE has no dispersion term, so can put a state that dispersion binds, as it does a large adsorbed molecule, far too high.", "search": "Each changed surface was searched with the potential PET-MAD-S 1.6, learned from r²SCAN without spin, with D3(BJ) added, in 144 to 480 relaxations from random starts, short hot dynamics, ligands placed anew and hops of anions. Only forms in which every ligand is whole and bonded to the reacting atom, and no other metal atom has moved by over 1.6 Å, were counted. Those counts include a deeper search, from new starts and with more moves of anions, for the surface with 2 NMe₂ on its In atom and 2 F fewer and the surface without its In atom and 3 F. The vacancy was also searched without the limit on moves, which found nothing over 0.1 eV below the given form. More starts were then made from these states' forms and their relatives' (with other ligands, or more or fewer, on this slab or a like one), and most were first relaxed and ranked with a second learned potential. Such a start led DFT to the given form of [the surface without its In atom and 3 F]. This record's counts and times leave out that ranking, and the starts that weren't kept. Molecules' shapes and spins were searched with the learned potential OrbMol-v2. DFT relaxed the lowest one or few of each, and its own lowest is given. A lower form may exist.", "crystal": "The bulk crystal is InF₃ in the space group R-3c, relaxed in r²SCAN+rVV10, with a 5×5×5 mesh of k-points."}, "known_errors": ["This sort missed our check against the temperatures at which chlorosilanes and TiCl₄ begin to etch fluoride powders, which tests only an order. Over 17 cases, the energy of an atom's whole removal from one flat face in r²SCAN+rVV10 put 28 of 38 like pairs (74%) in the measured order, where the mark was 75% and chance gives 50%. Those cases rest on seven slabs, and no other ligand or sort of surface was tested.", "A search with twice the effort and another seed led DFT to a form of one of the changed surfaces over 0.1 eV lower in 11 of 46 repeated cases (by up to 1.33 eV). Those repeats were made without any deeper search. On halides, slabs with 1.5 to 2.1 times the atoms changed 12 cases' energies by 0.076 eV on average (2.1% of their mean size), and by at most 0.22. VASP, on the same structures and where it found the same total moments, changed 26 cases' energies by 0.035 eV on average (1.3% of their mean size), and by at most 0.18. A finer k-mesh changed 24 cases' energies by 0.007 eV on average (0.2% of their mean size), and by at most 0.08.", "With two or more ligands on the atom, one search alone can miss a far lower form. ", "Molecules and crystals passed our check of the changes between like cases, against measured or tabulated enthalpies, which include the vibrations that these energies lack. r²SCAN+rVV10's mean errors, with their shares of the enthalpies' mean size, were 0.17 eV (5%) for 19 sublimations of halides, 0.10 eV (9%) for 13 gaseous dimers and adducts, 0.31 eV (33%) for 9 gas reactions that each exchange two to four F for Cl (half of it from InF₃ alone) and 0.33 eV (35%) for 4 reactions that form gaseous acetylacetonates. In the first two groups its values mostly lie above the enthalpies. On r²SCAN+rVV10's structures the four shares were 4, 8, 50 and 52% in HSE06-D3(BJ); 11, 10, 39 and 46% in rev-vdW-DF2; 43, 42, 41 and 53% in RPBE; 4, 5, 35 and 24% in ωB97M-V.", "Energies are electronic ones, extrapolated to no smearing, with no zero-point, thermal or entropy terms and no spin–orbit coupling. They hold for this slab and coverage, and the slab's size wasn't varied for this case.", "These are differences between minima. No barrier was calculated, nor any decomposition of the ligands, and each gas is the one written molecule, though some would condense or form larger ones."], "values": [{"quantity": "energy to take up the last ligand from its acid", "definition": "[the surface with 1 NMe₂ on its In atom and 1 F fewer] + HNMe₂ → [the surface with 2 NMe₂ on its In atom and 2 F fewer] + HF", "eV": {"r²SCAN+rVV10": 0.83, "HSE06-D3(BJ)": 0.79, "rev-vdW-DF2": 0.77, "RPBE": 1.59, "ωB97M-V": 0.78}, "agreement": "The 4 methods with dispersion agree on the sign, and span 0.06 eV, or 7% of r²SCAN+rVV10's value. RPBE, without dispersion, has the same sign as r²SCAN+rVV10."}, {"quantity": "energy for the atom to leave with its ligands", "definition": "[the surface with 2 NMe₂ on its In atom and 2 F fewer] → [the surface without its In atom and 3 F] + InF(NMe₂)₂", "eV": {"r²SCAN+rVV10": 4.7, "HSE06-D3(BJ)": 4.25, "rev-vdW-DF2": 3.72, "RPBE": 1.23, "ωB97M-V": 4.59}, "agreement": "The 4 methods with dispersion agree on the sign, and span 0.98 eV, or 21% of r²SCAN+rVV10's value. RPBE, without dispersion, has the same sign as r²SCAN+rVV10."}, {"quantity": "energy for the atom to leave as its plain halide", "definition": "[the starting surface] → [the surface without its In atom and 3 F] + InF₃", "eV": {"r²SCAN+rVV10": 4.86, "HSE06-D3(BJ)": 4.41, "rev-vdW-DF2": 3.85, "RPBE": 2.49, "ωB97M-V": 4.68}, "agreement": "The 4 methods with dispersion agree on the sign, and span 1.01 eV, or 21% of r²SCAN+rVV10's value. RPBE, without dispersion, has the same sign as r²SCAN+rVV10."}, {"quantity": "energy of the whole removal from this site", "definition": "[the starting surface] + 2 HNMe₂ → [the surface without its In atom and 3 F] + InF(NMe₂)₂ + 2 HF", "eV": {"r²SCAN+rVV10": 5.82, "HSE06-D3(BJ)": 5.25, "rev-vdW-DF2": 4.67, "RPBE": 3.63, "ωB97M-V": 5.62}, "agreement": "The 4 methods with dispersion agree on the sign, and span 1.15 eV, or 20% of r²SCAN+rVV10's value. RPBE, without dispersion, has the same sign as r²SCAN+rVV10."}, {"quantity": "energy of the whole removal from the bulk crystal", "definition": "[one In atom's share of the bulk crystal] + 2 HNMe₂ → InF(NMe₂)₂ + 2 HF", "eV": {"r²SCAN+rVV10": 4.63, "HSE06-D3(BJ)": 4.17, "rev-vdW-DF2": 3.76, "RPBE": 3.08, "ωB97M-V": 4.46}, "agreement": "The 4 methods with dispersion agree on the sign, and span 0.87 eV, or 19% of r²SCAN+rVV10's value. RPBE, without dispersion, has the same sign as r²SCAN+rVV10."}, {"quantity": "dimerisation energy of the product", "definition": "2 InF(NMe₂)₂ → (InF(NMe₂)₂)₂", "eV": {"r²SCAN+rVV10": -2.37, "HSE06-D3(BJ)": -2.26, "rev-vdW-DF2": -2.04, "RPBE": -1.33, "ωB97M-V": -2.42}, "agreement": "The 4 methods with dispersion agree on the sign, and span 0.38 eV, or 16% of r²SCAN+rVV10's value. RPBE, without dispersion, has the same sign as r²SCAN+rVV10."}, {"quantity": "energy to take up the last ligand from another reagent", "definition": "[the surface with 1 NMe₂ on its In atom and 1 F fewer] + Ga(NMe₂)₃ → [the surface with 2 NMe₂ on its In atom and 2 F fewer] + GaF(NMe₂)₂", "eV": {"r²SCAN+rVV10": 0.1, "HSE06-D3(BJ)": 0.1, "rev-vdW-DF2": 0.07, "RPBE": 0.67, "ωB97M-V": 0.08}, "agreement": "The 4 methods with dispersion agree on the sign, and span 0.03 eV. RPBE, without dispersion, has the same sign as r²SCAN+rVV10."}, {"quantity": "energy of the whole removal from this site by that reagent", "definition": "[the starting surface] + 2 Ga(NMe₂)₃ → [the surface without its In atom and 3 F] + InF(NMe₂)₂ + 2 GaF(NMe₂)₂", "eV": {"r²SCAN+rVV10": 4.34, "HSE06-D3(BJ)": 3.89, "rev-vdW-DF2": 3.29, "RPBE": 1.8, "ωB97M-V": 4.23}, "agreement": "The 4 methods with dispersion agree on the sign, and span 1.05 eV, or 24% of r²SCAN+rVV10's value. RPBE, without dispersion, has the same sign as r²SCAN+rVV10."}], "states": {"about": "All of these are r²SCAN+rVV10's, unless a key names another method. An atom's number is its place in the cell, and a bonded neighbour is any atom within about 1.3 times the sum of the covalent radii. A slab's gap and edges are those of the whole thin slab at its k-points, surface states and underside included, so they aren't the material's own. Where a molecule has no bound empty level, its LUMO is a state of its box. The dipole is the whole cell's, and is positive where its positive end is on top. Numbers differ from state to state. Positions are those of the reacting atom, its ligands and their bonded neighbours, or of the atoms around a vacancy, with the vacuum along +z.", "each": [{"state": "the starting surface", "formula": "In₂₄F₇₂", "bonded_neighbours_Å": {"In22": "F41 2.08, F42 2.08, F74 2.09, F86 2.09, F88 2.10, F91 2.13"}, "bonds_that_tie_it_to_the_surface_Å": {"In22": [2.08, 2.08, 2.09, 2.09, 2.1, 2.13]}, "bader_charges_e": {"In22": 2.23}, "gap_eV": {"r²SCAN+rVV10": 4.75, "HSE06-D3(BJ)": 6.19}, "band_edges_from_the_vacuum_eV": {"r²SCAN+rVV10": {"highest_filled": -9.62, "lowest_empty": -4.87}, "HSE06-D3(BJ)": {"highest_filled": -10.73, "lowest_empty": -4.55}}, "dipole_e_Å": -0.01, "positions_Å": "In22 2.01 -0.08 14.93; F41 0.46 1.10 15.64; F42 1.37 0.62 13.08; F74 3.32 1.38 15.64; F86 3.42 -1.03 13.72; F88 0.45 -1.48 14.90; F91 3.22 -1.28 16.20"}, {"state": "the surface with 1 NMe₂ on its In atom and 1 F fewer", "formula": "In₂₄C₂H₆NF₇₁", "other_starts_relaxed_by_dft_lie_higher_by_eV": [0.37, 0.81], "bonded_neighbours_Å": {"In22": "F42 2.09, F41 2.09, F90 2.10, F74 2.13, F87 2.13, N96 2.23"}, "bonds_that_tie_it_to_the_surface_Å": {"In22": [2.09, 2.09, 2.1, 2.13, 2.13]}, "ligands'_bonds_to_metal_atoms_Å": ["NMe₂: N96–In22 2.23, N96–In24 2.24"], "rise_from_its_starting_place_Å": 0.07, "bader_charges_e": {"In22": 2.12, "N96": -1.17, "sum over the ligands": -0.4}, "gap_eV": {"r²SCAN+rVV10": 2.64, "HSE06-D3(BJ)": 3.62}, "dipole_e_Å": 0.4}, {"state": "the surface with 2 NMe₂ on its In atom and 2 F fewer", "formula": "In₂₄C₄H₁₂N₂F₇₀", "other_starts_relaxed_by_dft_lie_higher_by_eV": [0.0, 0.33, 0.33], "bonded_neighbours_Å": {"In22": "F89 2.10, F73 2.13, F41 2.14, F86 2.15, N104 2.22, N95 2.28"}, "bonds_that_tie_it_to_the_surface_Å": {"In22": [2.1, 2.13, 2.14, 2.15]}, "ligands'_bonds_to_metal_atoms_Å": ["NMe₂: N95–In22 2.28, N95–In24 2.22", "NMe₂: N104–In21 2.25, N104–In22 2.22"], "rise_from_its_starting_place_Å": 0.23, "bader_charges_e": {"In22": 2.02, "N95": -1.17, "N104": -1.16, "sum over the ligands": -0.84}, "gap_eV": {"r²SCAN+rVV10": 2.34, "HSE06-D3(BJ)": 3.31}, "band_edges_from_the_vacuum_eV": {"r²SCAN+rVV10": {"highest_filled": -6.17, "lowest_empty": -3.83}, "HSE06-D3(BJ)": {"highest_filled": -6.8, "lowest_empty": -3.49}}, "dipole_e_Å": 0.63, "positions_Å": "In21 -0.75 2.38 14.97; In22 1.96 -0.13 15.16; In24 4.31 -2.49 14.93; F41 1.26 0.55 13.25; F73 3.53 1.25 15.58; F86 0.28 -1.47 14.97; F89 3.25 -1.07 13.80; N95 3.22 -1.44 16.54; C96 2.38 -2.27 17.43; C97 4.23 -0.77 17.38; H98 2.95 -3.10 17.86; H99 1.53 -2.68 16.89; H100 2.02 -1.65 18.26; H101 4.79 -1.52 17.95; H102 3.76 -0.10 18.11; H103 4.92 -0.19 16.78; N104 0.57 1.16 16.32; C105 1.41 2.00 17.22; C106 -0.26 0.33 17.23; H107 2.06 2.66 16.66; H108 2.04 1.34 17.84; H109 0.77 2.59 17.89; H110 -0.91 -0.34 16.68; H111 -0.88 0.97 17.86; H112 0.39 -0.26 17.89"}, {"state": "HNMe₂", "formula": "C₂H₇N", "bonded_neighbours_Å": {"H1": "N2 1.01"}, "bader_charges_e": {"H1": 0.34, "N2": -1.03}}, {"state": "HF", "formula": "HF", "bonded_neighbours_Å": {"H1": "F2 0.92"}, "bader_charges_e": {"H1": 0.72, "F2": -0.72}}, {"state": "the surface without its In atom and 3 F", "formula": "In₂₃F₆₉", "other_starts_relaxed_by_dft_lie_higher_by_eV": [0.22, 0.49, 0.71, 0.75], "bonded_neighbours_Å": {"F41": "In21 2.05, In8 2.10", "In21": "F40 1.93, F34 2.05, F41 2.05, F81 2.09, F69 2.09", "F40": "In21 1.93", "F84": "In9 2.07, In23 2.17", "F72": "In20 2.10, In17 2.14", "In23": "F59 2.07, F75 2.09, F68 2.10, F87 2.10, F74 2.15, F84 2.17", "F87": "In23 2.10, In9 2.14", "In9": "F84 2.07, F77 2.09, F82 2.10, F88 2.10, F43 2.10, F87 2.14"}, "gap_eV": {"r²SCAN+rVV10": 3.93, "HSE06-D3(BJ)": 5.39}, "dipole_e_Å": -0.36, "positions_Å": "In9 -5.19 -0.58 14.92; In21 -0.12 1.24 14.42; In23 -7.16 -3.26 14.96; F40 -0.06 1.31 16.34; F41 1.30 0.51 13.12; F72 3.00 3.24 15.85; F84 -6.94 -1.30 14.07; F87 -6.02 -2.05 16.24"}, {"state": "InF(NMe₂)₂", "formula": "InC₄H₁₂N₂F", "bonded_neighbours_Å": {"In1": "F2 1.97, N3 2.01, N12 2.01"}, "bader_charges_e": {"In1": 1.65, "F2": -0.75, "N3": -1.19, "N12": -1.19}, "homo_lumo_gap_eV": {"r²SCAN+rVV10": 2.91, "HSE06-D3(BJ)": 3.81}, "positions_Å": "In1 9.34 7.87 9.57; F2 8.38 7.52 11.26; N3 7.99 8.03 8.08; C4 6.62 8.34 8.44; C5 8.35 8.53 6.77; H6 5.93 7.85 7.73; H7 6.40 9.42 8.40; H8 6.39 7.98 9.44; H9 7.70 8.08 6.01; H10 9.38 8.27 6.52; H11 8.25 9.62 6.68; N12 11.28 7.41 9.81; C13 12.29 7.79 8.84; C14 11.81 7.36 11.16; H15 11.87 7.80 7.83; H16 13.11 7.06 8.85; H17 12.73 8.78 9.03; H18 12.25 8.31 11.48; H19 12.59 6.60 11.22; H20 11.02 7.10 11.87"}, {"state": "InF₃", "formula": "InF₃", "bonded_neighbours_Å": {"In1": "F4 1.92, F3 1.92, F2 1.92"}, "bader_charges_e": {"In1": 2.05, "F4": -0.68}}, {"state": "(InF(NMe₂)₂)₂", "formula": "In₂C₈H₂₄N₄F₂", "other_starts_relaxed_by_dft_lie_higher_by_eV": [0.06], "bonded_neighbours_Å": {"In1": "F2 1.98, N12 2.03, N23 2.22, N3 2.23", "In21": "F22 2.00, N32 2.04, N23 2.19, N3 2.20"}, "bader_charges_e": {"In1": 1.73, "In21": 1.72, "F22": -0.76, "N32": -1.17}}, {"state": "Ga(NMe₂)₃", "formula": "GaC₆H₁₈N₃", "bonded_neighbours_Å": {"Ga1": "N11 1.81, N20 1.81, N2 1.81"}, "bader_charges_e": {"Ga1": 1.65, "N20": -1.27}}, {"state": "GaF(NMe₂)₂", "formula": "GaC₄H₁₂N₂F", "bonded_neighbours_Å": {"Ga1": "F2 1.76, N3 1.79, N12 1.79"}, "bader_charges_e": {"Ga1": 1.75, "F2": -0.75, "N12": -1.28}}]}, "run_times": ["r²SCAN+rVV10 relaxation in our DFT code, with the learned potential PET-MAD choosing the steps, 18 runs (92 to 112 atoms): 27 to 168 s each on 16 vCPUs (AMD EPYC, AMD EPYC 9755, Intel Xeon).", "r²SCAN+rVV10 single point in our DFT code, with a search for lower electronic states, 18 runs (92 to 112 atoms): 34 to 141 s each on 16 vCPUs (AMD EPYC, AMD EPYC 9755, AMD EPYC 9R45, Intel Xeon).", "search for low forms with the learned potential PET-MAD and D3(BJ), 7 runs (92 to 112 atoms): 907 to 2,732 s each on 16 vCPUs (AMD EPYC, Intel Xeon).", "search for low forms with the learned potential PET-MAD and D3(BJ) (96 atoms): 1,426 s on 32 vCPUs (AMD EPYC).", "rev-vdW-DF2 single point in our DFT code, with a search for lower electronic states, 5 runs (92 to 112 atoms): 29 to 79 s each on 16 vCPUs (AMD EPYC, AMD EPYC 9755, Intel Xeon).", "RPBE single point in our DFT code, with a search for lower electronic states, 5 runs (92 to 112 atoms): 19 to 54 s each on 16 vCPUs (AMD EPYC, AMD EPYC 9755).", "HSE06-D3(BJ) single point in our DFT code, with a search for lower electronic states, 2 runs (92 to 96 atoms): 15 s each on one H200.", "ωB97M-V single point in our DFT code, with a search for lower electronic states, 2 runs (92 to 96 atoms): 20 to 52 s each on one H200.", "HSE06-D3(BJ) single point in our DFT code, with a search for lower electronic states, 2 runs (104 to 112 atoms): 394 to 493 s each on 16 vCPUs (AMD EPYC, Intel Xeon).", "ωB97M-V single point in our DFT code, with a search for lower electronic states, 2 runs (104 to 112 atoms): 1,115 to 1,243 s each on 16 vCPUs (Intel Xeon).", "search for a molecule's low forms with the learned potential OrbMol-v2, 7 runs (2 to 39 atoms): 16 to 255 s each on 8 vCPUs (AMD EPYC, Intel Xeon).", "r²SCAN+rVV10 relaxation of a molecule in our DFT code, with the learned potential OrbMol-v2 choosing the steps, 8 runs (2 to 40 atoms): 12 to 123 s each on 16 vCPUs (AMD EPYC).", "r²SCAN+rVV10 single point of a molecule in our DFT code, with a search for lower electronic states, 3 runs (2 to 10 atoms): 32 to 39 s each on 8 vCPUs (AMD EPYC).", "rev-vdW-DF2 single point of a molecule in our DFT code, with a search for lower electronic states, 3 runs (2 to 10 atoms): 18 to 26 s each on 8 vCPUs (AMD EPYC).", "RPBE single point of a molecule in our DFT code, with a search for lower electronic states, 3 runs (2 to 10 atoms): 9 to 13 s each on 8 vCPUs (AMD EPYC).", "HSE06-D3(BJ) single point of a molecule in our DFT code, with a search for lower electronic states, 3 runs (2 to 10 atoms): 19 to 29 s each on 8 vCPUs (AMD EPYC).", "ωB97M-V single point of a molecule in our DFT code, with a search for lower electronic states, 3 runs (2 to 10 atoms): 58 to 83 s each on 8 vCPUs (AMD EPYC).", "HSE06-D3(BJ) single point in our DFT code, with a search for lower electronic states (92 atoms): 12 s on one H100.", "ωB97M-V single point in our DFT code, with a search for lower electronic states (92 atoms): 25 s on one H100.", "r²SCAN+rVV10 single point of a molecule in our DFT code, with a search for lower electronic states, 5 runs (20 to 40 atoms): 36 to 90 s each on 16 vCPUs (AMD EPYC, Intel Xeon).", "rev-vdW-DF2 single point of a molecule in our DFT code, with a search for lower electronic states, 4 runs (20 to 40 atoms): 24 to 89 s each on 16 vCPUs (AMD EPYC, Intel Xeon).", "RPBE single point of a molecule in our DFT code, with a search for lower electronic states, 4 runs (20 to 40 atoms): 14 to 34 s each on 16 vCPUs (AMD EPYC).", "HSE06-D3(BJ) single point of a molecule in our DFT code, with a search for lower electronic states, 4 runs (20 to 40 atoms): 10 to 15 s each on one H200.", "ωB97M-V single point of a molecule in our DFT code, with a search for lower electronic states, 4 runs (20 to 40 atoms): 17 to 29 s each on one H200.", "r²SCAN+rVV10 single point of the bulk crystal in our DFT code, with a search for lower electronic states (8 atoms): 4 s on 16 vCPUs (AMD EPYC).", "rev-vdW-DF2 single point of the bulk crystal in our DFT code, with a search for lower electronic states (8 atoms): 5 s on 16 vCPUs (AMD EPYC).", "RPBE single point of the bulk crystal in our DFT code, with a search for lower electronic states (8 atoms): 4 s on 16 vCPUs (AMD EPYC).", "HSE06-D3(BJ) single point of the bulk crystal in our DFT code, with a search for lower electronic states (8 atoms): 83 s on 16 vCPUs (AMD EPYC).", "ωB97M-V single point of the bulk crystal in our DFT code, with a search for lower electronic states (8 atoms): 22 s on one H200."]}